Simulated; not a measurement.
{"formula": "YHf2Ir3", "space_group": "P4/mmm", "property": "plasma frequency and Fermi velocity", "method": {"name": "r²SCAN", "program": "The DFT code and BoltzTraP2 26.3.1", "known_error": "In our tests on 28 metals, its plasma frequencies missed the measured ones by 13% in the median and were mostly too high, most of all in the magnets Fe and FeSn, at 1.7 and 2.6 times the measured."}, "notes": ["BoltzTraP2 interpolated the bands from 2877 irreducible k-points. The sums over the Fermi surface are at 300 K, without spin–orbit coupling. The plasma frequency is Drude's, unscreened. All electrons are taken to have one mean free path λ, which isn't calculated. Correlations that make electrons heavier are left out."], "structure": {"cell": {"a": 3.204, "c": 10.724}, "sites": [["Y", "1a", 0, 0, 0], ["Hf", "2g", 0, 0, 0.3396], ["Ir", "1d", 0.5, 0.5, 0.5], ["Ir", "2h", 0.5, 0.5, 0.1965]], "relaxed_in": "r²SCAN", "starting_structure": "a calculated one from the Alexandria database"}, "values": {"plasma_frequency_eV": 3.61, "rms_fermi_velocity_1e5_m_per_s": 3.53, "resistivity_times_mean_free_path_1e-16_ohm_m2": 15.1, "lowest_plasma_frequency_eV": 2.97, "highest_plasma_frequency_eV": 3.89, "resistivity_times_mean_free_path_along_best_axis_1e-16_ohm_m2": 13.3, "resistivity_times_mean_free_path_along_worst_axis_1e-16_ohm_m2": 20.4}, "ground_state": {"method": "r²SCAN", "program": "dft", "energy_above_hull_meV_per_atom": 16, "magnetic_order": "none"}, "notes_on_the_results": {"notes": ["The plasma frequency is 3.89 eV in the ab plane and 2.97 along c, with a root mean square of 3.61. On their own k-mesh, these sums have 0.73 states per eV and atom at the Fermi level.", "The resistivity times λ is 13.3 × 10⁻¹⁶ Ω m² in the ab plane and 20.4 along c, with a harmonic mean of 15.1."]}, "run_times": {"this_property": ["r²SCAN single point with band energies, 6 runs (6 atoms, 392 k-points): from 13 s (bands at 72 k-points) to 30 s (bands at 320 k-points) on 4 vCPUs (AMD EPYC), summing to 2.4 min.", "r²SCAN single point with band energies, 4 runs (6 atoms, 392 k-points): from 14 s (bands at 429 k-points) to 18 s (bands at 1,438 k-points) on 16 vCPUs (AMD EPYC), summing to 65 s.", "BoltzTraP2, band interpolation and Boltzmann transport, 5 runs (6 atoms, 8 bands): from 10 s (180 irreducible k-points) to 92 s (2,877 irreducible k-points) on 4 vCPUs (AMD EPYC), summing to 2.5 min.", "Together these used 37 vCPU-minutes."]}}